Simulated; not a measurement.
{"formula": "SiC", "crystal": "3C-SiC", "space_group": "F-43m", "property": "how much a point defect lowers the lattice thermal conductivity", "of": {"defect": "Er on Si's site", "site": "4a (0, 0, 0)", "charge": -1, "unpaired_electrons": 0, "guest's_distance_from_that_site_in_r²SCAN_Å": 0.01, "masses_amu": {"Er": 167.3, "Si": 28.1}, "1e20_per_cm3_as_percent_of_the_atoms": 0.1}, "series": ["Defects on Si's site in 3C-SiC, at a charge of −1, as scatterers of heat", "Er on Si's site in 3C-SiC, at each charge, as a scatterer of heat", "Er on Si's site in different crystals, at a charge of −1, as a scatterer of heat"], "method": {"programs": "VASP 6.6.1 for the forces, phono3py 4.13 for three-phonon scattering and the Boltzmann equation, FourPhonon 1.3 for four-phonon scattering, and our own scripts for the sum over the three lowest branches, isotope scattering (by Tamura's formula), relaxations, force constants and T-matrix", "steps": ["The defect's spin and starting structure were taken from a separate search of ours in VASP, among several structures. By that search's energies in r²SCAN, set against HSE06's band edges, this is its stable charge for Fermi levels from 1.09 to 2.23 eV above the valence-band top, in a gap of 2.23 eV.", "It was relaxed in r²SCAN in supercells of 64 and 216 sites, and from r²SCAN's structure in HSE06 and in PBEsol in 64, each at that method's own lattice constants, in a uniform background charge. Since one k-point can distort a defect in the small supercell, r²SCAN relaxed it there with 4 symmetric ones, and the force that one alone then leaves was taken out of the other two methods' relaxations. Its distances and stretching constants are given for the large supercell in r²SCAN, and for the small one in the other two.", "In each of those, force constants were calculated for the guest and its first neighbours, and for any far-moved or spin-bearing atoms and their neighbours, by moves of ±0.02 Å, with symmetry used for equivalent atoms. In r²SCAN's small supercell that was done for the nearest 17 atoms, out to about the second neighbours, and every method takes the outer ones' part from there. HSE06 and PBEsol take the change from the small supercell to the large one from r²SCAN. Further out, to about 8 Å, the change in the force constants comes from the defect's strain and the pure crystal's third-order constants.", "Each phonon's rate of scattering is the T-matrix's, which holds to all orders for one defect in an endless crystal (after Mingo and others, 2010). It's averaged over the defect's orientations, multiplied by the concentration, and added to the phonon's other rates. A rate that is given for a frequency is a weighted mean over the phonons within about 12% of it, each scaled to it as the fourth power (or within about 20% and as the square, for the pure crystal's). So near a sharp resonance it can be far from the rate at that very frequency. Mass and bonds interfere, so their separate parts don't add up to the whole. A resonance here is a frequency at which one scattering channel's phase shift rises through an odd multiple of π/2, where that channel scatters as strongly as it can. It may be sharp or very broad, and is counted only if the shift goes on by at least 0.1π before it falls back. The shifts are found with the crystal's spectrum smoothed over about 0.2% of its highest frequency, so a resonance that needs a sharper feature of that spectrum, such as a flat band's edge, isn't counted. In 200 tests on coarser grids of frequencies and wavevectors, 96% gave the same result within 3%. In the others the lowest resonance moved by up to 60%, or was found on only one grid.", "The pure crystal was relaxed in each method, at 0 K and with no thermal expansion. HSE06's was relaxed in r²SCAN with the hybrid's change in the forces and stress added, as found in a supercell of 64 atoms.", "Its harmonic force constants come from moving each atom by ±0.02 Å, in r²SCAN in a supercell of 216 atoms. HSE06's and PBEsol's are those, plus the method's own difference from r²SCAN in 64 atoms. Each supercell has one k-point, away from Γ, and a cutoff of 420 eV. The dipoles' long-range part has VASP's Born charges in PBEsol, and the electronic permittivity in r²SCAN from our DFT code. It's multiplied by 1.02 in HSE06 and 0.92 in PBEsol, as fitted to their distant force constants.", "Its third- and fourth-order constants were fitted to the forces in small, randomly shaken supercells, in r²SCAN and in PBEsol. HSE06 has no fit of its own. It takes r²SCAN's, with the third order multiplied by 1.02, the ratio of the two methods' cubic forces in one shaken supercell.", "The conductivity is the lattice's alone, with three-phonon, four-phonon and natural isotope scattering, and is a mean over directions unless one is named. Relaxation times were summed over a mesh of 29,791 wavevectors, except in the three lowest branches, which our own script summed over 6,000 distinct ones that crowd towards Γ. There the three- and four-phonon rates are interpolated, with the three-phonon ones near Γ calculated on meshes two and four times as fine. For longer waves than were calculated, both are taken to fall as the square of the frequency. What the full solution of the Boltzmann equation adds to the relaxation times' result was taken from a mesh of 9,261 wavevectors, and the tunnelling between branches was added."], "known_error": "This method missed our pass mark against measurements at 300 K. For 11 impurities that give few free carriers, r²SCAN's added thermal resistivity is typically off by a factor of 1.6, either way, where the mark was 1.5. The worst three are off by 2.5 to 3, and the conductivity itself typically by 22%. Of 21 pairs of their samples that differ clearly, 15 are in the right order. A twelfth impurity gave no result. It's much worse for dopants that give free carriers. For five in Si, 3C-SiC and GaN, the measured added resistivity is typically four times r²SCAN's, and can be far more, probably because the carriers' own scattering is left out. So these values aren't those of a crystal with that many free carriers. The change in the force constants is cut off beyond the nearest atoms, in every method alike. Against r²SCAN's own forces for a frozen sound wave, on ten dopants, that put the bonds' part of the scattering off by about 10% in the middle of the acoustic band, and by a typical factor of 1.5 (2.7 at worst) at the lowest frequencies tested, either way. Against published calculations of 12 defects, r²SCAN's added resistivity is within 40% for nine. For three shallow dopants it's about two to four times smaller than theirs, which we haven't explained."}, "results": {"r²SCAN": {"mean_conductivity_at_300_K_without_free_carriers_W_per_m_K": {"pure": 477, "1e17 per cm³": 472, "1e18 per cm³": 445, "1e19 per cm³": 341, "1e20 per cm³": 149, "1e21 per cm³": 35.2}, "defects_per_cm3_that_lower_it_by": {"a tenth": 1.8e+18, "half": 3.5e+19}, "with_1e20_defects_per_cm3": {"fall_at_300_K_percent": 69, "added_thermal_resistivity_at_300_K_m_K_per_kW": 4.6, "conductivity_at_300_K_with_part_of_the_scattering_W_per_m_K": {"the change of mass alone": 163, "the change of the bonds alone": 230}, "other_conductivities_W_per_m_K": {"at 200 K": {"pure": 921, "with_defects": 178}, "at 400 K": {"pure": 317, "with_defects": 127}, "at 600 K": {"pure": 190, "with_defects": 98.0}, "with boundaries that limit free paths to 20 nm, at 300 K": {"pure": 37.9, "with_defects": 30.3}, "with boundaries that limit free paths to 100 nm, at 300 K": {"pure": 115, "with_defects": 65.7}, "with boundaries that limit free paths to 1000 nm, at 300 K": {"pure": 282, "with_defects": 98.6}}, "below_which_half_of_the_heat_is_carried_by_relaxation_times_at_300_K": {"frequency_THz": {"pure": 5.7}, "free_path_nm": {"pure": 470}}, "mean_scattering_rates_of_phonons_at_300_K_per_ns": {"2 THz": {"by_the_defects": 5.2, "by_their_mass_alone": 2.4, "by_their_bonds_alone": 0.34, "in_the_pure_crystal": 1.9}, "3 THz": {"by_the_defects": 430, "by_their_mass_alone": 26, "by_their_bonds_alone": 2.1, "in_the_pure_crystal": 9.2}, "4 THz": {"by_the_defects": 230, "by_their_mass_alone": 370, "by_their_bonds_alone": 9.5, "in_the_pure_crystal": 8.1}, "6 THz": {"by_the_defects": 73, "by_their_mass_alone": 160, "by_their_bonds_alone": 190, "in_the_pure_crystal": 25}, "8 THz": {"by_the_defects": 95, "by_their_mass_alone": 68, "by_their_bonds_alone": 160, "in_the_pure_crystal": 28}, "12 THz": {"by_the_defects": 73, "by_their_mass_alone": 62, "by_their_bonds_alone": 41, "in_the_pure_crystal": 100}}}, "lowest_resonance": {"frequency_THz": 3.3}, "the_guest's_neighbours": [{"to": "4 C", "distance_Å": 2.19, "stretching_constant_eV_per_Å2": 13.0}], "Si's_neighbours_in_the_pure_crystal": [{"to": "4 C", "distance_Å": 1.89, "stretching_constant_eV_per_Å2": 10.0}], "principal_stiffnesses_against_moving_that_atom_alone_eV_per_Å2": {"Er": [23.7, 23.7, 23.7], "Si in the pure crystal": [26.3, 26.3, 26.3]}}, "HSE06": {"mean_conductivity_at_300_K_without_free_carriers_W_per_m_K": {"pure": 517, "1e17 per cm³": 512, "1e18 per cm³": 482, "1e19 per cm³": 365, "1e20 per cm³": 154, "1e21 per cm³": 36.0}, "defects_per_cm3_that_lower_it_by": {"a tenth": 1.7e+18, "half": 3.2e+19}, "with_1e20_defects_per_cm3": {"fall_at_300_K_percent": 70, "added_thermal_resistivity_at_300_K_m_K_per_kW": 4.6, "conductivity_at_300_K_with_part_of_the_scattering_W_per_m_K": {"the change of mass alone": 169, "the change of the bonds alone": 235}, "other_conductivities_W_per_m_K": {"at 200 K": {"pure": 986, "with_defects": 182}, "at 400 K": {"pure": 344, "with_defects": 133}, "at 600 K": {"pure": 207, "with_defects": 103}, "with boundaries that limit free paths to 20 nm, at 300 K": {"pure": 39.1, "with_defects": 31.2}, "with boundaries that limit free paths to 100 nm, at 300 K": {"pure": 121, "with_defects": 68.3}, "with boundaries that limit free paths to 1000 nm, at 300 K": {"pure": 305, "with_defects": 103}}, "below_which_half_of_the_heat_is_carried_by_relaxation_times_at_300_K": {"frequency_THz": {"pure": 5.8}, "free_path_nm": {"pure": 510}}, "mean_scattering_rates_of_phonons_at_300_K_per_ns": {"2 THz": {"by_the_defects": 5.7, "by_their_mass_alone": 2.4, "by_their_bonds_alone": 0.39, "in_the_pure_crystal": 1.9}, "3 THz": {"by_the_defects": 610, "by_their_mass_alone": 26, "by_their_bonds_alone": 2.4, "in_the_pure_crystal": 8.5}, "4 THz": {"by_the_defects": 190, "by_their_mass_alone": 370, "by_their_bonds_alone": 12, "in_the_pure_crystal": 7.4}, "6 THz": {"by_the_defects": 72, "by_their_mass_alone": 160, "by_their_bonds_alone": 240, "in_the_pure_crystal": 22}, "8 THz": {"by_the_defects": 99, "by_their_mass_alone": 69, "by_their_bonds_alone": 150, "in_the_pure_crystal": 28}, "12 THz": {"by_the_defects": 74, "by_their_mass_alone": 63, "by_their_bonds_alone": 41, "in_the_pure_crystal": 91}}}, "lowest_resonance": {"frequency_THz": 3.2}, "the_guest's_neighbours": [{"to": "4 C", "distance_Å": 2.17, "stretching_constant_eV_per_Å2": 13.9}], "Si's_neighbours_in_the_pure_crystal": [{"to": "4 C", "distance_Å": 1.88, "stretching_constant_eV_per_Å2": 10.5}], "principal_stiffnesses_against_moving_that_atom_alone_eV_per_Å2": {"Er": [23.9, 23.9, 23.9], "Si in the pure crystal": [27.0, 27.0, 27.0]}}, "PBEsol": {"mean_conductivity_at_300_K_without_free_carriers_W_per_m_K": {"pure": 463, "1e17 per cm³": 458, "1e18 per cm³": 432, "1e19 per cm³": 329, "1e20 per cm³": 143, "1e21 per cm³": 34.0}, "defects_per_cm3_that_lower_it_by": {"a tenth": 1.8e+18, "half": 3.4e+19}, "with_1e20_defects_per_cm3": {"fall_at_300_K_percent": 69, "added_thermal_resistivity_at_300_K_m_K_per_kW": 4.8, "conductivity_at_300_K_with_part_of_the_scattering_W_per_m_K": {"the change of mass alone": 155, "the change of the bonds alone": 217}, "other_conductivities_W_per_m_K": {"at 200 K": {"pure": 892, "with_defects": 172}, "at 400 K": {"pure": 306, "with_defects": 121}, "at 600 K": {"pure": 182, "with_defects": 93.0}, "with boundaries that limit free paths to 20 nm, at 300 K": {"pure": 37.5, "with_defects": 29.9}, "with boundaries that limit free paths to 100 nm, at 300 K": {"pure": 113, "with_defects": 64.7}, "with boundaries that limit free paths to 1000 nm, at 300 K": {"pure": 279, "with_defects": 96.9}}, "below_which_half_of_the_heat_is_carried_by_relaxation_times_at_300_K": {"frequency_THz": {"pure": 5.5}, "free_path_nm": {"pure": 510}}, "mean_scattering_rates_of_phonons_at_300_K_per_ns": {"2 THz": {"by_the_defects": 6.9, "by_their_mass_alone": 2.9, "by_their_bonds_alone": 0.41, "in_the_pure_crystal": 2.6}, "3 THz": {"by_the_defects": 810, "by_their_mass_alone": 35, "by_their_bonds_alone": 2.6, "in_the_pure_crystal": 8.7}, "4 THz": {"by_the_defects": 150, "by_their_mass_alone": 520, "by_their_bonds_alone": 13, "in_the_pure_crystal": 7.2}, "6 THz": {"by_the_defects": 71, "by_their_mass_alone": 130, "by_their_bonds_alone": 230, "in_the_pure_crystal": 25}, "8 THz": {"by_the_defects": 100, "by_their_mass_alone": 67, "by_their_bonds_alone": 130, "in_the_pure_crystal": 32}, "12 THz": {"by_the_defects": 78, "by_their_mass_alone": 67, "by_their_bonds_alone": 34, "in_the_pure_crystal": 100}}}, "lowest_resonance": {"frequency_THz": 3.2}, "the_guest's_neighbours": [{"to": "4 C", "distance_Å": 2.18, "stretching_constant_eV_per_Å2": 13.3}], "Si's_neighbours_in_the_pure_crystal": [{"to": "4 C", "distance_Å": 1.89, "stretching_constant_eV_per_Å2": 10.1}], "principal_stiffnesses_against_moving_that_atom_alone_eV_per_Å2": {"Er": [22.8, 22.8, 22.8], "Si in the pure crystal": [25.2, 25.2, 25.2]}}}, "agreement": "At 300 K, 1e20 of these defects per cm³ lower the mean conductivity by 69% in r²SCAN, 70% in HSE06 and 69% in PBEsol. So the methods agree closely on the added resistivity, whose largest value is 1.06 times the smallest. Beside that of the Si that it replaces, the guest's mean stiffness is 10% lower in r²SCAN, 12% lower in HSE06 and 10% lower in PBEsol. In every method the change of mass alone scatters more than that of the bonds. The lowest resonance is at 3.3 THz in r²SCAN, 3.2 THz in HSE06 and 3.2 THz in PBEsol.", "structure": {"host": {"cell_in_Å": {"r²SCAN": {"a": 4.354}, "HSE06": {"a": 4.344}, "PBEsol": {"a": 4.358}}, "sites_in_r²SCAN": [["Si", "4a", 0.0, 0.0, 0.0], ["C", "4c", 0.25, 0.25, 0.25]], "starting_structure": "a measured one from the Crystallography Open Database"}, "the_guest's_place_in_r²SCAN_as_fractions_of_the_cell": [0.001, 0.001, 0.999], "nearby_atoms_in_r²SCAN_in_Å_from_the_guest_with_x_along_a_and_y_in_the_plane_of_a_and_b": [["Er", 0.0, 0.0, 0.0], ["C", 1.26, 1.26, 1.27], ["C", -1.27, -1.27, 1.27], ["C", -1.27, 1.26, -1.26], ["C", 1.26, -1.27, -1.26], ["Si", 2.21, 2.21, 0.04], ["Si", -0.04, 2.21, -2.21], ["Si", 2.21, -0.04, -2.21], ["Si", -2.21, -2.21, 0.03], ["Si", -2.22, 0.02, -2.21], ["Si", 2.21, 0.02, 2.22], ["Si", -0.03, -2.21, 2.21], ["Si", 2.21, -2.22, -0.02], ["Si", 0.02, -2.22, -2.21], ["Si", -2.22, 2.21, -0.02], ["Si", -2.21, -0.03, 2.21], ["Si", 0.02, 2.21, 2.22]]}, "notes": {"on all the methods": ["These values are for this defect alone, spread at random, with no clusters or precipitates. The higher concentrations may be far more than the crystal can dissolve.", "A charged defect comes with free carriers or with other defects that balance its charge, and their own scattering is left out, as is any heat that carriers conduct. For a shallow dopant, the free carriers can scatter more than the dopant does.", "The charge's pull on the ions is included only within the supercell. In 16 tests in r²SCAN, carrying it on to 11 Å by Coulomb's law typically raised the added resistivity by about 10% (from −4 to +21%), so it's probably a little low here, unless other charges screen that pull. The rates at the lowest frequencies typically rose by half, and at most nearly threefold, while some others fell. In 56 more tests it moved the lowest resonance by over 10% in about a tenth, and at most by a factor of two.", "The 4f electrons of Er are held in the core, as many as Er³⁺ has.", "Spin–orbit coupling is left out.", "In r²SCAN, the added resistivity at 1e20 per cm³ changes by 7.7% without the finest mesh of wavevectors, by relaxation times, and by 2.1% if the second neighbours' own force constants come from the strain alone.", "In the small supercell, one k-point leaves a force of up to 0.28 eV/Å in r²SCAN on the structure that was relaxed with several. So the defect feels its periodic images strongly there, and the other methods' differences from r²SCAN are less sure.", "The pure crystal's own force constants and scattering rates were calculated once beforehand, in 93 core-hours, which the runs below leave out.", "VASP prints its BRMIX warning once in a charged cell's first, rough run, since that starts from neutral atoms' density. That one is harmless."]}, "run_times": ["r²SCAN relaxation in VASP, 2 runs (64 to 216 atoms): 230 to 512 s each on 32 vCPUs (AMD EPYC, Intel Xeon).", "r²SCAN relaxation in VASP (64 atoms): 43 s on 16 vCPUs (AMD EPYC).", "r²SCAN force constants in VASP (64 atoms): 371 s on 16 vCPUs (Intel Xeon).", "the change in the force constants, and the supercell's stability, 4 runs: 2 s each on 4 vCPUs (AMD EPYC, Intel Xeon).", "r²SCAN force constants in VASP, 2 runs (216 atoms): 1,198 to 1,267 s each on 32 vCPUs (AMD EPYC).", "the T-matrix, and the Boltzmann equation in phono3py, 3 runs: 297 to 390 s each on 16 vCPUs (AMD EPYC).", "the scattering's phase shifts, for any resonances, 3 runs: 58 to 74 s each on 16 vCPUs (AMD EPYC, Intel Xeon).", "HSE06 relaxation in VASP (64 atoms): 806 s on 16 vCPUs (AMD EPYC).", "HSE06 force constants in VASP (64 atoms): 4,058 s on 16 vCPUs (Intel Xeon).", "PBEsol relaxation in VASP (64 atoms): 48 s on 16 vCPUs (AMD EPYC).", "PBEsol force constants in VASP (64 atoms): 177 s on 16 vCPUs (AMD EPYC)."]}